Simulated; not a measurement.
{"formula": "CuInSiTe4", "space_group": "I-4", "property": "electronic permittivity and Born charges", "method": {"name": "HSE06 perturbation theory, with the ions held, on the structure from r²SCAN+rVV10", "program": "dft", "known_error": "In our tests of HSE06 on 19 crystals without moments, the electronic permittivity was typically 2% from the measured one, and at worst 35% too low."}, "notes": ["The indices and the reflectance, at normal incidence, hold well below the gap and above the vibrations, and the polarisability is by Clausius and Mossotti's relation. A single permittivity is a mean over directions, and the single index and the reflectance follow from the mean electronic permittivity. The principal indices are listed lowest first, and the birefringence is their spread.", "Tensors have x along a and y in the plane of a and b, and a Born tensor is that of the atom at its site's listed position, with a row for each direction of the field.", "The structure's stability wasn't tested in HSE06.", "The values leave out spin–orbit coupling.", "The remaining notes are on the crystal's structure and ground state.", "r²SCAN+rVV10 puts Cu's and Ag's filled d levels too high, so such a compound's gap is typically 0.6 to 1.1 eV too narrow, and can close.", "With spin–orbit coupling a gap in r²SCAN+rVV10 is usually too narrow, so it needn't be nearer the real one than the gap without."], "caution": "Some of these results are doubtful; see the notes after them.", "structure": {"cell": {"a": 6.192, "c": 11.266}, "sites": [["Cu", "2a", 0, 0, 0], ["In", "2b", 0, 0, 0.5], ["Si", "2c", 0, 0.5, 0.25], ["Te", "8g", 0.2335, 0.2324, 0.1383]], "relaxed_in": "r²SCAN+rVV10", "starting_structure": "a calculated one, made by putting other elements into a structure from the Materials Project or the Crystallography Open Database and relaxing it with the learned potential PET-OMat"}, "values": {"electronic_permittivity": 8.76, "refractive_index": 2.96, "principal_refractive_indices": [2.958, 2.958, 2.963], "birefringence": 0.005, "reflectance_below_the_gap": 0.245, "electronic_polarisability_Å3_per_formula_unit": 37.2, "electronic_permittivity_tensor": [[8.75, 0, 0], [0, 8.75, 0], [0, 0, 8.78]], "born_charges_e": [{"site": "Cu", "mean": 0.76, "tensor": [[0.79, 0.01, 0], [-0.01, 0.79, 0], [0, 0, 0.7]]}, {"site": "In", "mean": 2.8, "tensor": [[2.79, 0.62, 0], [-0.62, 2.79, 0], [0, 0, 2.8]]}, {"site": "Si", "mean": 2.31, "tensor": [[2.23, -0.46, 0], [0.46, 2.23, 0], [0, 0, 2.49]]}, {"site": "Te", "mean": -1.47, "tensor": [[-1.73, -0.15, 0.47], [-0.06, -1.18, -0.04], [0.57, -0.26, -1.5]]}]}, "ground_state": {"method": "r²SCAN+rVV10", "program": "dft", "energy_above_hull_meV_per_atom": 18, "magnetic_order": "none"}, "notes_on_the_results": {"notes": ["Where the gap without exact exchange is narrow or closed, as it is here, HSE06's electronic permittivity can be far off."]}, "run_times": {"this_property": ["HSE06 single point (7 atoms, 36 k-points): 16 s on 16 vCPUs (AMD EPYC).", "HSE06 DFPT permittivity and Born charges with their ground state (7 atoms, 36 k-points, further k-points of its own for the field's response): 3.3 min on 16 vCPUs (AMD EPYC).", "Together these used 57 vCPU-minutes."]}}